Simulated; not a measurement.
{"property": "XPS core-level shifts at a defect", "host": "α-quartz SiO₂", "formula": "SiO2", "space_group": "P3_221", "defect": "C on a site of O next to an interstitial Cu", "symbol": "C_O–Cu_i(-1)", "charge": -1, "series": ["Core-level shifts of C in α-quartz SiO₂", "Core-level shifts of Cu in α-quartz SiO₂", "Core-level shifts of the host's atoms around a guest on a site of O next to an interstitial Cu in α-quartz SiO₂"], "method": "Every value is calculated by DFT, and not measured, in the plane-wave PAW program VASP 6.6.1. The cell has 144 sites, on a lattice from r²SCAN in our DFT code, with one mean-value k-point, a cutoff of 410 eV, a finer grid for the density than usual and the PAW files C, Cu, O and Si_GW. The start is the lowest state of this charge in an earlier search of many sites, shapes and spins, in r²SCAN and HSE06. Its relaxation is in the meta-GGA r²SCAN, as a closed shell. That state's bonds, charges and core levels are used to choose at most three atoms, within 5.5 Å of the defect. On that structure, r²SCAN, the screened hybrid HSE06 and the GGA PBEsol give each one's binding energy as the difference of two total energies (ΔSCF), without and with a whole core hole. Its electron leaves the cell, the valence electrons relax, and the atoms and the other core electrons are held. The hole has no spin, and there is no spin–orbit coupling. Such an energy holds a constant of the PAW file, so only its shift is given, from a reference in the same supercell. Our own code aligns each cell with the perfect one by its far atoms' core levels, and takes out the potential of a charged defect's images, as Kumagai and Oba's point charges (Phys. Rev. B 89, 195205) in the crystal's calculated static permittivity. Bader charges are from critic2, with the smooth valence density summed in the whole density's basins, so they can differ from all-electron ones. The warm-ups start from neutral atoms' density, which in a charged cell draws a harmless warning from VASP's mixer (BRMIX).", "definitions": "A positive shift is to a higher binding energy. It's that between two peaks of one sample, with one Fermi level, in the limit of few defects. A defect that moves the Fermi level also moves all the peaks together, which isn't counted. A charged defect's own potential is counted, with no screening by free carriers or by a nearby defect of the other sign. The initial-state part is from the Kohn–Sham core level in the ground state, and the screening part is the rest, which is negative where the electrons screen the hole better than at the reference. The final state is the one that an SCF with a closed shell reached, and there are no satellites, widths or intensities. Few atoms lie beside a dilute defect, so a shift doesn't show that its peak could be seen. A small v is a vacancy.", "lab_check": "This method missed its lab check, whose mark was a mean miss of 25%. On 36 shifts of a host's atom with one or two known bonds changed, r²SCAN's mean miss was 0.63 eV, or 56% of the measured shifts' mean size (59% in HSE06 and 52% in PBEsol). Of the 34 that were measured at 0.3 eV or more, it gave 33 the right sign and 1 almost no shift, but it gave the smaller shift of Si–H in silicon the wrong sign. All are lines of O, C, Si, Ge or As, so no metal's line was checked, and none was measured at a lone defect in a bulk crystal. They are of the same bond at a surface, at an interface or in a film, where its strain, screening and charge differ. Our shift was too large in 13 of the 14 where our defect was charged (mostly O–H), and too small in 15 of the 22 where it was neutral. On 6 shifts between two forms of a guest, mostly in heavily doped or implanted samples, r²SCAN's mean miss was 2.55 eV (89%), with every sign right. Most of that miss is from two shifts in SiO₂ between forms of opposite charge, which it made about 2.5 times too large.", "known_error": "In our tests in r²SCAN, a cell about twice as large moved 35 shifts at 16 charged defects by a mean 0.02 eV (1.5% of their mean size) and at most 0.08, and 12 shifts at 6 neutral ones by a mean 0.04 eV (6%) and at most 0.15, at a deep defect in silicon. A cutoff of 600 eV with harder PAW files for the light elements moved 20 shifts by a mean 0.01 eV (0.7%). Like atoms' core levels in the perfect cells differ by up to 0.04 eV, and mostly by under 0.01, so a shift of under 0.1 eV means little. Searching 61 defects again, with three times the random moves, found a lower state at 7 of their 183 stable charges (4%).", "lines": [{"line": "C 1s", "atom": "C2", "which": "the defect's own C", "neighbours_in_r²SCAN": "3 Si at 1.75 Å", "Bader_charge_in_r²SCAN_e": -2.78, "against": "the line of C_Si(0) in the same crystal", "shift_eV": {"r²SCAN": -11.42, "HSE06": -11.55, "PBEsol": -10.85}, "agreement_between_methods": "The three methods agree on the sign. They span 0.70 eV, or 6% of their mean size.", "parts_in_r²SCAN_eV": {"initial_state": -10.29, "screening": -1.13}, "alignment_and_images_included_in_r²SCAN_eV": -0.55, "reference_sites_in_r²SCAN": [{"neighbours": "4 O at 1.39 to 1.40 Å", "Bader_charge_e": 2.34}]}, {"line": "Cu 2p", "atom": "Cu3", "which": "the defect's own Cu", "neighbours_in_r²SCAN": "2 O at 1.79 to 1.87 Å", "Bader_charge_in_r²SCAN_e": 0.65, "against": "the line of Cu_i(+1) in the same crystal", "shift_eV": {"r²SCAN": -2.39, "HSE06": -2.45, "PBEsol": -2.32}, "agreement_between_methods": "The three methods agree on the sign. They span 0.13 eV, or 5% of their mean size.", "parts_in_r²SCAN_eV": {"initial_state": -2.02, "screening": -0.37}, "alignment_and_images_included_in_r²SCAN_eV": -1.41, "reference_sites_in_r²SCAN": [{"neighbours": "2 O at 1.91 to 1.92 Å", "Bader_charge_e": 0.72}]}, {"line": "O 1s", "atom": "O9", "which": "the O whose bonds the defect changes most, or one of several such, which is on or near a site of its own, 1.8 Å from the nearest part of the defect", "neighbours_in_r²SCAN": "1 Si at 1.57 Å and 1 Cu at 1.79 Å", "Bader_charge_in_r²SCAN_e": -1.45, "against": "the line of O in the perfect crystal", "shift_eV": {"r²SCAN": -3.03, "HSE06": -3.12, "PBEsol": -2.85}, "agreement_between_methods": "The three methods agree on the sign. They span 0.27 eV, or 9% of their mean size.", "parts_in_r²SCAN_eV": {"initial_state": -2.42, "screening": -0.61}, "alignment_and_images_included_in_r²SCAN_eV": -0.58, "reference_sites_in_r²SCAN": [{"neighbours": "2 Si at 1.61 to 1.62 Å", "Bader_charge_e": -1.63}]}], "structure_in_r²SCAN": {"shape": "One Si lies between the sites, with 3 O at 1.63 to 1.71 Å and 1 C at 1.75 Å. One C lies 0.33 Å from a 2-fold site of O, with 3 Si at 1.75 Å. One Cu lies between the sites, with 2 O at 1.79 to 1.87 Å. A 4-fold site of Si is empty, 1.56 Å from the Si, 3.29 Å from the C and 1.43 Å from the Cu.", "largest_force_eV_per_Å": 0.03, "nearest_and_most_shifted_atoms": {"columns": "atom, x, y and z (Å from the defect's middle), Bader charge (e), and initial-state shift (eV; C 1s, Cu 2p, O 1s and Si 2p) from its own site in the perfect crystal, or for one of the defect's own atoms from its reference", "rows": ["Si1 0.238 -0.571 -0.267 +3.11 -1.40", "C2 -0.171 -1.787 -1.452 -2.78 -10.29", "Cu3 -0.413 1.782 0.940 +0.65 -2.02", "O4 -0.096 -0.949 1.286 -1.64 -1.03", "O5 1.745 0.069 -0.138 -1.64 -0.95", "O6 -0.691 0.819 -0.640 -1.59 +0.03", "Si7 -1.165 -1.384 -2.837 +3.14 -1.61", "Si8 0.323 -3.416 -1.026 +3.14 -1.62", "O9 0.288 1.876 2.580 -1.45 -2.42", "O10 1.821 -3.354 -0.359 -1.65 -1.07", "O11 -2.272 -0.195 -2.467 -1.63 -0.92", "Si12 1.415 2.955 2.755 +3.23 -1.68", "O13 -2.644 3.457 1.440 -1.64 -0.40", "O14 -0.639 -4.107 0.130 -1.64 -1.09", "O15 -2.033 -2.631 -3.434 -1.64 -0.99", "O16 -0.329 -0.801 -4.136 -1.64 -1.06", "O17 0.746 4.352 3.249 -1.64 -1.07"]}, "references": {"C_Si(0)": "One C lies on a 4-fold site of Si, with 4 O at 1.39 to 1.40 Å.", "Cu_i(+1)": "One Cu lies between the sites, with 2 O at 1.91 to 1.92 Å."}, "primitive_cell_Å": ["4.9192 0.0000 0.0000", "-2.4596 4.2602 0.0000", "0.0000 0.0000 5.4160"], "supercell_matrix": [[-2, 1, 0], [-2, -3, 0], [2, 1, 2]], "nearest_image_Å": 13}, "run_times": ["r²SCAN relaxation in VASP, with core levels and a triplet's single point, 3 runs (144 to 145 atoms): 830 to 1,302 s each on 16 vCPUs (AMD EPYC, Intel Xeon).", "r²SCAN relaxation of the perfect cell in VASP, with core levels (144 atoms): 308 s on 16 vCPUs (AMD EPYC).", "r²SCAN single point in VASP, and its Bader charges in critic2, 4 runs (144 to 145 atoms): 322 to 500 s each on 16 vCPUs (AMD EPYC).", "r²SCAN single points without a core hole and with each, in VASP, from a semilocal warm-up, 4 runs (144 to 145 atoms): 487 to 952 s each on 16 vCPUs (AMD EPYC, Intel Xeon).", "HSE06 single point without a core hole, in VASP, from a semilocal warm-up, 4 runs (144 to 145 atoms): 655 to 994 s each on 16 vCPUs (AMD EPYC, Intel Xeon).", "HSE06 single point with a core hole, in VASP, from a semilocal warm-up, 6 runs (144 to 145 atoms): 522 to 1,173 s each on 16 vCPUs (AMD EPYC).", "PBEsol single points without a core hole and with each, in VASP, from a semilocal warm-up, 4 runs (144 to 145 atoms): 141 to 356 s each on 16 vCPUs (AMD EPYC, Intel Xeon).", "PBEsol single point without a core hole, in VASP, from a semilocal warm-up (144 atoms): 79 s on 16 vCPUs (Intel Xeon)."]}